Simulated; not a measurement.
{"formula": "Cu2CdO4", "space_group": "I4_1/amd", "property": "lattice thermal conductivity", "of": {"temperature_K": 300}, "method": {"name": "the phonons' Boltzmann equation by relaxation times, with three-phonon and isotope scattering, and wave-like tunnelling between branches, on forces from r²SCAN", "program": "The DFT code and phono3py 4.13, with our own scripts for the force constants", "known_error": "In our tests near 300 K, some in PBEsol, crystals that were too anharmonic for this method or had imaginary modes came out at 0.3 to 4 times the measured value."}, "notes": ["The crystal is taken as perfectly ordered, and any mixing of its elements on one kind of site, as in a solid solution, would usually lower the conductivity, and greatly if their masses differ widely.", "Wavevectors q are in the reciprocal axes of the conventional cell.", "The remaining notes are on the crystal's structure and ground state.", "The gap of an oxide of Zn, Cd, In or tetravalent Sn in r²SCAN is often half the real one."], "caution": "Some of these results are doubtful; see the notes after them.", "structure": {"origin_choice": 2, "cell": {"a": 5.452, "c": 11.532}, "sites": [["Cu", "8c", 0, 0, 0], ["Cd", "4b", 0, 0.25, 0.375], ["O", "16h", 0, 0.0279, 0.7609]], "relaxed_in": "r²SCAN", "starting_structure": "a calculated one from the Alexandria database"}, "values": {"conductivity_W_per_m_K": null}, "ground_state": {"method": "r²SCAN", "program": "dft", "energy_above_hull_meV_per_atom": 76, "magnetic_order": "none"}, "notes_on_the_results": {"notes": ["The conductivity isn't settled, since the fitted force constants give imaginary phonons, among them one of 11i cm⁻¹ at q = (2/9, 0, 0) (in the Brillouin zone of I4_1/amd), moving the atoms mostly perpendicular to c, with 50% of its kinetic energy on Cu, 26% on O and 24% on Cd, so the crystal may be unstable at 0 K in this method, though the error from the fit or the k-points can be as large in a soft mode.", "With the imaginary modes simply left out, phono3py gives 9.2 W/(m K) at 300 K, as a mean over directions, with principal values from 0.93 to 13. That is by relaxation times and tunnelling, and without four-phonon scattering. It may be far off, and counts as no value. In our test in DFT, five real crystals with modes of up to 110i cm⁻¹ came out at 0.3 to 1.9 times their measured conductivities.", "Its harmonic spectrum, by frozen waves, leaves it unsettled whether any mode is imaginary. The lowest came out at 7i cm⁻¹ at q = (1/4, 0, 0).", "The remaining notes are on the crystal's structure and ground state.", "The crystal lies 76 meV per atom above another structure of this formula, one from the Materials Project in space group I4_1/a."]}, "run_times": {"this_property": ["Drawing of randomly displaced supercells: 2 s on 4 vCPUs (AMD EPYC).", "r²SCAN single point, 70 runs: from 7 s (42 atoms, 18 k-points) to 36 s (70 atoms, 24 k-points) on 16 vCPUs (AMD EPYC), summing to 20 min.", "r²SCAN single point, 6 runs (42 atoms): from 20 s (9 k-points) to 26 s (12 k-points) on 4 vCPUs (AMD EPYC), summing to 2.4 min.", "r²SCAN DFPT permittivity and Born charges with their ground state (14 atoms, 147 k-points, further k-points of its own for the field's response): 19 s on 16 vCPUs (AMD EPYC).", "phono3py, harmonic phonons, after a fit of force constants to given forces (14 atoms, 486 q-points): 49 s on 16 vCPUs (AMD EPYC).", "phono3py, phonon Boltzmann transport by relaxation times with three-phonon scattering, after a fit of force constants to given forces (14 atoms, 486 q-points): 2.5 min on 16 vCPUs (AMD EPYC).", "Together these used 6.4 vCPU-hours."]}}